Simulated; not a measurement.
{"formula": "UAsP", "space_group": "P4/nmm", "property": "surface energy and work function", "of": {"face": "(0 0 1)", "termination": "half a plane of As, with U at 2.36 Å beneath it as cut"}, "method": {"name": "r²SCAN on a slab", "program": "dft", "known_error": "In our r²SCAN tests on four faces of Fe and Ni, work functions were 0.25 to 1.0 eV too low, and Fe's mean surface energy matched measurement; other magnets' are untested."}, "notes": ["The slab was started in the crystal's magnetic order, and no other was tried at the face.", "Its f electrons can settle in other orbitals than the crystal's, which isn't checked directly. In our tests that moved a metal's surface energy by about 0.1 J/m², and made an oxide's far too high.", "The surface stress is rough: in our test on one face of a metal, it went from 0.8 to 1.9 N/m with the mesh and the thickness.", "The moments are sizes, for each element's outermost atoms, however deep those lie. Each is within a sphere whose radius is about 0.4 of its atom's shortest bond, so a change in that bond at the face changes the value by that alone.", "The cut leaves half of one plane on each side, and a face that ends in a whole plane can have very different values.", "The cut breaks 26.3 As–As (2.69 to 2.83 Å) and 26.3 U–As (3.11 to 3.13 Å) bonds per nm², for the two new faces together.", "The slab is bare and stoichiometric. A learned potential (PET-OMat) chose its cut and starting positions, from which r²SCAN relaxed it. A reconstruction may have been missed, and no other thickness was tried.", "The values leave out spin–orbit coupling.", "The remaining notes are on the crystal's structure and ground state.", "A partly filled 5f shell has several states in r²SCAN, and a calculation can end in one that is up to 0.1 eV per atom above the lowest, with another gap and another ranking of the magnetic orders. In our tests, r²SCAN's volumes for metals with moments on uranium ran from 4% too small to 7% too large.", "DFT can miss strong correlation in the 5f bands of uranium, so the real states at the Fermi level may be quite different.", "r²SCAN can give a metal moments that are too large, or that the real one lacks, and can choose the wrong order."], "caution": "Some of these results are doubtful; see the notes after them.", "values": {"surface_energy_J_per_m2": 0.66, "work_function_eV": 4.49, "tensile_surface_stress_averaged_over_directions_N_per_m": 0.9, "outer_atoms_move_out_from_slab_middle_A": {"As": -0.76}, "moment_within_spheres_of_topmost_atoms_μB": {"U": 2.07}, "their_moment_within_spheres_in_the_crystal_μB": {"U": 1.8}}, "structure": {"origin_choice": 2, "cell": {"a": 3.899, "c": 8.147}, "sites": [["U", "2c", 0.25, 0.25, 0.293], ["As", "2a", 0.75, 0.25, 0], ["P", "2c", 0.25, 0.25, 0.6381]], "relaxed_in": "r²SCAN", "starting_structure": "a calculated one from the Materials Project", "slab": {"atoms": 24, "thickness_A": 16.3, "surface_cell": {"a": 3.85, "b": 7.89, "gamma": 90.0}}}, "ground_state": {"method": "r²SCAN", "program": "dft", "energy_above_hull_meV_per_atom": 0, "magnetic_order": "antiferromagnetic"}, "notes_on_the_results": {"notes": ["Those differ slightly, which adds to the error of any difference between the runs, and can by itself fail a check.", "Relaxing forms new As–P bonds of 2.24 Å.", "It moves As atoms by up to 2.0 Å, so the values are of a face that has rearranged, and may no longer end as it was cut.", "Another cut of this face gives 0.85 J/m².", "The remaining notes are on the crystal's structure and ground state.", "The ground state's moments on uranium are the spins alone, without the orbital moments that spin–orbit coupling brings. The real moments on uranium, and their order, may be quite different, and in many such metals they vanish.", "In its magnetic order, a distortion strains the crystal by up to 1.2% and shifts atoms by up to 0.06 Å, which is averaged out in the structure that is given.", "Spin–orbit coupling takes the ground state's density of states at the Fermi level from 0.38 to 0.47 per eV per atom."]}, "run_times": {"this_property": ["The learned potential PET-OMat, first guess at the structure, which DFT may not use (12 atoms): 10 s on 4 vCPUs (Intel Xeon).", "The learned potential PET-OMat, screening and relaxations of candidate slabs, 3 runs (at most 96 atoms): from 31 s (1 face) to 2.8 min (13 faces) on 16 vCPUs, summing to 4.4 min.", "r²SCAN relaxation in a fixed cell, 4 runs (spin-polarised, cell with vacuum): from 99 s (24 atoms, 50 k-points, 5 steps) to 6.3 min (36 atoms, 20 k-points, 9 steps) on 16 vCPUs (Intel Xeon), summing to 12 min.", "r²SCAN single point, 7 runs (spin-polarised): from 60 s (12 atoms, 840 k-points) to 7.8 min (36 atoms, 42 k-points, cell with vacuum) on 16 vCPUs (Intel Xeon), summing to 20 min.", "r²SCAN relaxation in a fixed cell (24 atoms, 50 k-points, spin-polarised, cell with vacuum, 7 steps): 39 min on 16 vCPUs (Intel Xeon).", "r²SCAN single point (24 atoms, 105 k-points, spin-polarised, cell with vacuum): 7.0 min on 32 vCPUs (AMD EPYC).", "Together these used 24 vCPU-hours.", "These runs were for 5 cuts of its faces together."]}}